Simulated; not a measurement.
{"material": "amorphous Hf₈₆Zr₁₄ oxynitride with 6% N", "family": "amorphous high-κ oxides", "design": {"base": "Hf", "second": "Zr", "second_percent": 14, "third": null, "third_percent": 0, "fourth": null, "fourth_percent": 0, "nitrogen": 6}, "nominal_atomic_percent": {"Hf": 29.23, "N": 3.96, "O": 62.05, "Zr": 4.76}, "method": "One cell of this glass, which learned potentials quenched from the melt and DFT then relaxed. One cell's values scatter about the glass's. Springs kept the hot anions from pairing. So fast a quench leaves more disorder than a real glass has, and the composition may really crystallise or unmix. VASP then calculated the cells in r²SCAN+rVV10 at one k-point, without spin. A cell counts as relaxed if no force is over 0.15 eV/Å. A learned potential proposes how the ions follow a strain or a field, and directions in which it slides are pinned. That can leave one cell's modulus a fifth too high. The moduli are Voigt's averages, an upper bound. Neighbours are counted within 1.32 times the cation's usual distance to its three nearest anions, and their means are over the cations. The mean bond length averages each kind of bond's median. The formation energy is from the elements' crystals and molecules, whose runs had their own cutoff and k-meshes, with no correction. The electrons' responses are plain r²SCAN's. The spectrum is of independent electrons on a finer mesh, with the empty bands raised by HSE06's shift. Tauc's line is fitted where α is 30,000 to 200,000 per cm, and no gap is given where it ends well below the cells' lowest transitions. The index is at 633 nm, from ε∞ in a finite field, with that spectrum's dispersion.", "check_against_measurements": {"summary": "Against measurements on dense films and bulk glasses of oxides and oxynitrides, this method's mean error, and its root-mean-square error in a change, were: density 1% low and 5% (45 cases); Young's modulus 18% low and 21% (29 cases); index 1% high and 3% (34 cases); dielectric constant κ 3% low and 37% (76 cases); Tauc gap 13% low and 23% (31 cases, and 1 with no value). Over amorphous materials of all sorts, they were 1% high and 2% for 50 bond lengths, and 1% high and 13% for 53 coordination numbers. No formation energy or thermal conductivity was compared.", "properties": {"density": {"bar": "met", "least_change_taken_as_resolved": "12%"}, "Young's modulus": {"bar": "missed, with an error in a change of 21% (23% among films), against a bar of 11% and 64% for predicting no change", "least_change_taken_as_resolved": "26%"}, "refractive index": {"bar": "missed, with an error in a change of 4.1% among films, against a bar of 3.5% and 19% for predicting no change", "least_change_taken_as_resolved": "7%"}, "dielectric constant κ": {"bar": "missed, with an error in a change of 37% (45% among films), against a bar of 15% and 90% for predicting no change", "least_change_taken_as_resolved": "57%"}, "Tauc gap": {"bar": "missed, with an error in a change of 23%, against a bar of 9% and 39% for predicting no change", "least_change_taken_as_resolved": "26%"}, "mean bond length": {"bar": "missed, with an error in a change of 2.7% among films, against a bar of 2% and 22% for predicting no change", "least_change_taken_as_resolved": "4%"}, "mean coordination number": {"bar": "missed, with an error in a change of 13% (15% among films), against a bar of 10% and 69% for predicting no change", "least_change_taken_as_resolved": "17%"}}}, "atoms_in_the_cell": {"Hf": 30, "N": 4, "O": 62, "Zr": 4}, "density_g_per_cm3": 9.016, "youngs_modulus_gpa": 152.252, "mean_coordination": 6.324, "mean_bond_length_angstrom": 2.111, "formation_energy_ev_per_atom": -3.588, "static_dielectric_constant": 21.052, "refractive_index": 2.146, "tauc_gap_ev": 4.718, "bulk_modulus_gpa": 136.493, "shear_modulus_gpa": 57.93, "electronic_dielectric_constant": 4.447, "hse06_gap_between_levels_at_gamma_ev": 4.346, "failures": [], "structure_from_the_learned_potential": {"cubic_cell_side_angstrom": 10.769, "positions_angstrom": {"Hf": [[8.893, 1.192, 7.411], [7.477, 3.795, 8.435], [3.572, 3.756, 8.711], [5.968, 0.07, 2.211], [3.862, 7.495, 1.139], [5.297, 9.865, 7.207], [2.375, 1.417, 2.171], [9.133, 0.224, 3.915], [10.663, 4.693, 7.869], [10.142, 5.978, 2.392], [3.425, 10.735, 10.143], [8.621, 9.051, 6.477], [6.598, 8.017, 4.058], [4.991, 2.797, 0.493], [7.018, 5.968, 1.408], [1.607, 6.445, 5.139], [7.853, 5.294, 5.462], [2.244, 4.71, 1.304], [8.213, 3.206, 2.759], [3.346, 1.408, 5.477], [1.204, 1.77, 7.884], [8.634, 8.861, 1.396], [6.408, 1.945, 5.209], [1.14, 9.703, 6.409], [9.806, 7.567, 9.62], [0.178, 10.468, 9.89], [4.551, 6.512, 6.56], [10.254, 3.216, 0.183], [0.66, 8.911, 3.108], [4.768, 4.502, 3.55]], "N": [[9.128, 9.662, 10.298], [10.21, 9.638, 5.037], [10.343, 10.52, 7.691], [0.68, 4.915, 6.021]], "O": [[1.25, 2.803, 1.256], [6.442, 1.359, 0.589], [7.476, 2.833, 6.688], [9.092, 2.155, 1.294], [0.074, 7.111, 3.95], [6.139, 6.082, 3.468], [7.59, 9.691, 3.228], [2.474, 6.449, 0.099], [6.17, 5.421, 6.664], [3.561, 4.206, 10.656], [5.544, 6.723, 0.451], [1.975, 10.654, 3.405], [2.069, 0.004, 8.599], [3.649, 5.756, 2.356], [1.682, 7.669, 7.008], [3.411, 5.656, 8.036], [4.703, 0.399, 3.926], [3.488, 5.545, 5.061], [5.292, 10.425, 9.181], [1.404, 0.925, 6.031], [9.214, 4.144, 9.445], [5.242, 1.029, 6.549], [10.005, 10.188, 2.272], [8.092, 0.553, 5.661], [4.711, 7.858, 4.975], [1.449, 3.644, 8.814], [0.833, 8.592, 9.601], [4.381, 8.109, 7.778], [10.306, 2.642, 7.021], [1.877, 8.529, 4.797], [6.203, 4.015, 1.764], [1.118, 4.937, 3.25], [10.712, 1.705, 9.615], [0.449, 6.235, 8.96], [3.828, 1.92, 9.737], [9.716, 2.164, 3.926], [6.796, 9.614, 0.781], [7.506, 10.225, 7.903], [3.472, 8.707, 10.297], [0.289, 5.084, 0.798], [6.635, 9.13, 5.846], [2.064, 2.425, 4.056], [9.292, 4.677, 3.976], [3.421, 10.123, 6.057], [8.692, 4.715, 1.472], [7.89, 1.845, 9.053], [8.326, 7.044, 0.109], [10.516, 7.807, 1.506], [2.528, 8.352, 2.419], [6.87, 3.809, 4.325], [8.734, 5.05, 7.194], [4.629, 2.929, 4.859], [9.043, 7.785, 7.872], [3.026, 2.528, 7.151], [7.164, 1.432, 3.29], [4.136, 0.685, 1.284], [5.712, 3.778, 9.346], [8.105, 7.25, 5.283], [8.134, 7.217, 2.612], [5.136, 8.857, 2.604], [1.683, 0.175, 0.536], [3.766, 3.121, 2.18]], "Zr": [[3.611, 9.328, 3.988], [7.235, 10.763, 9.902], [0.428, 3.502, 4.566], [2.391, 7.376, 8.988]]}}, "structure_relaxed_by_dft": {"cubic_cell_side_angstrom": 10.762, "positions_angstrom": {"Hf": [[8.879, 1.186, 7.403], [7.478, 3.791, 8.443], [3.572, 3.754, 8.706], [5.953, 0.075, 2.211], [3.871, 7.498, 1.149], [5.312, 9.864, 7.204], [2.375, 1.416, 2.17], [9.122, 0.221, 3.908], [10.651, 4.682, 7.863], [10.133, 5.981, 2.383], [3.413, 10.733, 10.134], [8.618, 9.04, 6.468], [6.602, 8.011, 4.049], [4.986, 2.806, 0.492], [7.015, 5.959, 1.406], [1.607, 6.448, 5.135], [7.858, 5.291, 5.452], [2.241, 4.713, 1.311], [8.196, 3.2, 2.755], [3.345, 1.412, 5.475], [1.208, 1.773, 7.884], [8.625, 8.863, 1.395], [6.413, 1.95, 5.211], [1.153, 9.697, 6.417], [9.807, 7.548, 9.618], [0.163, 10.457, 9.891], [4.535, 6.518, 6.561], [10.248, 3.216, 0.195], [0.653, 8.913, 3.109], [4.759, 4.504, 3.556]], "N": [[9.105, 9.638, 10.269], [10.203, 9.624, 5.02], [10.325, 10.505, 7.68], [0.679, 4.911, 6.013]], "O": [[1.248, 2.802, 1.252], [6.442, 1.369, 0.604], [7.467, 2.831, 6.692], [9.104, 2.135, 1.314], [0.078, 7.101, 3.941], [6.151, 6.07, 3.458], [7.579, 9.693, 3.224], [2.482, 6.441, 0.107], [6.15, 5.428, 6.612], [3.541, 4.186, 10.651], [5.544, 6.714, 0.446], [1.963, 10.642, 3.394], [2.062, 0.006, 8.591], [3.654, 5.756, 2.357], [1.725, 7.633, 6.986], [3.427, 5.657, 8.053], [4.668, 0.401, 3.903], [3.486, 5.54, 5.058], [5.276, 10.43, 9.175], [1.411, 0.919, 6.033], [9.209, 4.148, 9.45], [5.24, 1.026, 6.533], [9.996, 10.19, 2.262], [8.085, 0.545, 5.657], [4.709, 7.846, 4.965], [1.452, 3.642, 8.809], [0.833, 8.593, 9.582], [4.403, 8.12, 7.773], [10.297, 2.64, 7.024], [1.866, 8.533, 4.797], [6.198, 4.009, 1.766], [1.116, 4.933, 3.24], [10.705, 1.706, 9.615], [0.465, 6.231, 8.94], [3.836, 1.916, 9.722], [9.688, 2.168, 3.943], [6.795, 9.619, 0.787], [7.49, 10.219, 7.892], [3.477, 8.706, 10.309], [0.287, 5.092, 0.786], [6.633, 9.132, 5.823], [2.06, 2.416, 4.049], [9.282, 4.681, 3.961], [3.424, 10.114, 6.056], [8.686, 4.7, 1.468], [7.881, 1.848, 9.053], [8.333, 7.024, 0.123], [10.508, 7.809, 1.5], [2.524, 8.333, 2.431], [6.874, 3.804, 4.328], [8.722, 5.036, 7.191], [4.631, 2.925, 4.846], [9.048, 7.766, 7.862], [3.029, 2.529, 7.148], [7.143, 1.43, 3.291], [4.129, 0.681, 1.269], [5.708, 3.78, 9.352], [8.107, 7.25, 5.28], [8.123, 7.226, 2.609], [5.131, 8.842, 2.594], [1.679, 0.178, 0.538], [3.762, 3.117, 2.184]], "Zr": [[3.602, 9.316, 3.992], [7.208, 0.0, 9.894], [0.423, 3.498, 4.562], [2.396, 7.36, 9.002]]}}, "run_times": ["melt and quench on the learned potential PET-MAD-S 1.6 (with VASP's single points, to correct its pressure), 6 runs (100 atoms): 3,755 to 12,207 s each on 4 vCPUs (AMD EPYC, Intel Xeon).", "r²SCAN+rVV10 relaxation in VASP, 6 runs (100 atoms): 249 to 610 s each on 16 vCPUs (AMD EPYC, Intel Xeon).", "r²SCAN response to a field in VASP, 4 runs (100 atoms): 1,389 to 2,123 s each on 16 vCPUs (AMD EPYC, Intel Xeon).", "r²SCAN+rVV10 force constants in VASP, 4 runs (100 atoms): 535 to 750 s each on 16 vCPUs (AMD EPYC).", "r²SCAN+rVV10 elastic constants in VASP, with no result: 1,641 s on 16 vCPUs (AMD EPYC).", "HSE06 levels in VASP, 4 runs (100 atoms): 169 to 288 s each on 16 vCPUs (AMD EPYC, Intel Xeon).", "r²SCAN optical spectrum in VASP, 4 runs (100 atoms): 582 to 983 s each on 16 vCPUs (AMD EPYC).", "r²SCAN+rVV10 elastic constants in VASP, 5 runs (100 atoms): 853 to 1,271 s each on 16 vCPUs (AMD EPYC, Intel Xeon)."]}